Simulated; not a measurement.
{"material": "Ta2Se3", "space_group": "P2_1/m (11)", "method": "Plane-wave PAW DFT in our DFT code, on a perfect, fully ordered crystal, which may really be disordered, or stable only at another pressure or temperature. The main method, r²SCAN, relaxed it at 0 K within its space group, and searched its primitive cell for a lower electronic or magnetic state. Its Fermi surface is in r²SCAN, PBEsol, LAK (the meta-GGA of Lebeda, Aschebrock and Kümmel), HSE06 and r²SCAN with spin–orbit coupling, all from that structure and any moments, with no further search. Spin–orbit coupling is left out unless it's named. The interpolated bands were cut into sheets at a row of energies, for a thermal mean at 295 K, and Chambers's formula was summed over the electrons' semiclassical orbits on them, without magnetic breakdown. Except in any section on phonons, the scattering isn't calculated. Every state is assumed to have either the same mean free path λ or the same relaxation time, whose size then cancels from the weak-field Hall coefficient.", "definitions": "The Hall tensor R is that of E = (R B) × J, and is negative for electrons. Its mean is a third of its trace. The Hall density is 1/|eR|, from that mean, and counts the carriers only for a single round pocket. ρλ is the resistivity times an equal path, and its mean is that of the mean conductivity. The Hall mobility is the size of the mean R over the mean resistivity, so in an anisotropic metal it mixes directions. It's left out where the anisotropy is extreme, or puts it above the mobility for every choice of axes. The ballistic conductance is per area of the named plane. x lies along a, y in the plane of a and b, and z at right angles to both.", "tests": "Our tests, as shares of a Hall tensor's largest component (or of 0.5e-10 m³/C, if that is more), for assumed scattering: in the main method, finer meshes and sheets moved about 4,000 metals' tensors at 0 K by a median 0.3%, about one in 100 by over 10%, and the worst by 56%. Our own sum over the triangles stands in for the orbits where the usual sheets failed, where ρλ differs over tenfold between directions, or where the tensors at 0 and 295 K lie very far apart. In PBEsol, VASP with BoltzTraP2 repeated 131 cells of up to 8 atoms within a median 2.5% for equal paths and 5% for equal times, though a tenth were over about 20% off, and the worst 73%. The finer settings moved the mean transverse magnetoresistance at 100 T nm by a median 0.3% of itself and up to 20%, where it's over 0.001%. HSE06's k-mesh is twice as coarse as the others', and neither it nor the phonons' meshes were tested.", "lab_check": "Our Hall coefficients missed their lab check, which was fixed beforehand for equal paths. In 15 nonmagnetic compounds at room temperature, two of them silicides and none an aluminide, the main method's differed from the measured ones by a median 59%, with one sign wrong, and 5 of 14 elements' signs were wrong too. For equal times the compounds' differed by 57%, with no sign wrong. With the phonons' own scattering they differed by 39%, with no sign wrong, in the 14 that gave a value. Most of the measurements are of films or were read off figures, and three doubtful ones were left out. Other studies of three of our worst misses, which we looked for only afterwards, differ from those used by up to tenfold and lie nearer to ours, so these figures may overstate our errors up to twofold.", "series": ["The Se–Ta system: Hall coefficients"], "doubts": ["Some of these results are doubtful; see the notes after them."], "with_the_phonons'_scattering": "Its phonons weren't calculated, so its stability is unchecked too.", "Hall_coefficient_at_295_K_for_assumed_scattering_1e-10_m3_C": {"r²SCAN": {"equal_mean_free_paths": {"xx": 3.26, "xz": -0.049, "yy": 4.41, "zx": -0.027, "zz": 3.19, "mean": 3.62}, "equal_relaxation_times": {"xx": -0.642, "xz": 0.442, "yy": 6.58, "zx": 0.097, "zz": 2.4, "mean": 2.78}}, "PBEsol": {"equal_mean_free_paths": {"xx": 0.765, "xz": 3.78, "yy": 1.0, "zx": 3.29, "zz": -1.93, "mean": -0.055}, "equal_relaxation_times": {"xx": -2.48, "xz": 3.05, "yy": 2.94, "zx": 2.71, "zz": 0.179, "mean": 0.216}}, "LAK": {"equal_mean_free_paths": {"xx": 3.88, "xz": -1.47, "yy": 6.81, "zx": -0.883, "zz": 4.73, "mean": 5.14}, "equal_relaxation_times": {"xx": -0.979, "xz": -0.682, "yy": 8.41, "zx": -0.839, "zz": 2.82, "mean": 3.42}}, "HSE06": {"equal_mean_free_paths": {"xx": 5.95, "xz": -2.36, "yy": 8.83, "zx": -1.25, "zz": 6.82, "mean": 7.2}, "equal_relaxation_times": {"xx": -1.6, "xz": -0.611, "yy": 8.63, "zx": -0.66, "zz": 2.72, "mean": 3.25}}, "r²SCAN with spin–orbit coupling": {"equal_mean_free_paths": {"xx": 10.9, "xz": -8.74, "yy": 13.7, "zx": -5.54, "zz": 3.48, "mean": 9.37}, "equal_relaxation_times": {"xx": -2.53, "xz": -3.43, "yy": 13.4, "zx": -3.16, "zz": -1.03, "mean": 3.29}}}, "its_mean_for_equal_paths": {"sign": "The methods disagree on its sign.", "range_across_methods_1e-10_m3_C": 9.43, "as_percent_of_their_mean_size": 190.0, "equal_times_give_the_opposite_sign_in": ["PBEsol"]}, "from_that_mean": {"r²SCAN": {"sign": "as of holes", "Hall_density_1e22_per_cm3": 1.72, "Hall_density_per_atom": 0.351, "Hall_mobility_for_each_nm_of_path_cm2_V_s": 0.954}, "LAK": {"sign": "as of holes", "Hall_density_1e22_per_cm3": 1.21, "Hall_density_per_atom": 0.247, "Hall_mobility_for_each_nm_of_path_cm2_V_s": 1.32}, "HSE06": {"sign": "as of holes", "Hall_density_1e22_per_cm3": 0.867, "Hall_density_per_atom": 0.177, "Hall_mobility_for_each_nm_of_path_cm2_V_s": 1.71}, "r²SCAN with spin–orbit coupling": {"sign": "as of holes", "Hall_density_1e22_per_cm3": 0.666, "Hall_density_per_atom": 0.136, "Hall_mobility_for_each_nm_of_path_cm2_V_s": 1.98}}, "by_band_in_r²SCAN_for_equal_paths": {"about": "The bands near the Fermi level, upwards in energy, but for those with next to no part. Two that a screw axis sticks together on a face of the zone count as one.", "bands": [{"percent_of_the_conductivity": 55.2, "part_of_the_mean_Hall_coefficient_1e-10_m3_C": 16.8}, {"percent_of_the_conductivity": 44.8, "part_of_the_mean_Hall_coefficient_1e-10_m3_C": -13.2}]}, "magnetoresistance": {"about": "The rise of the resistivity in a field, in % and to no finer than 0.001, for equal paths. It depends only on the field times the path. A mean is over fields and currents along x, y and z. These values have no lab check.", "transverse_mean": {"r²SCAN": {"100 T nm": 3.6, "1000 T nm": 91.0}, "PBEsol": {"100 T nm": 3.6, "1000 T nm": 96.0}, "LAK": {"100 T nm": 3.5, "1000 T nm": 85.0}, "HSE06": {"100 T nm": 3.5, "1000 T nm": 90.0}, "r²SCAN with spin–orbit coupling": {"100 T nm": 2.6, "1000 T nm": 89.0}}, "longitudinal_mean": {"r²SCAN": {"100 T nm": 2.0, "1000 T nm": 35.0}, "PBEsol": {"100 T nm": 2.0, "1000 T nm": 34.0}, "LAK": {"100 T nm": 1.9, "1000 T nm": 34.0}, "HSE06": {"100 T nm": 1.9, "1000 T nm": 35.0}, "r²SCAN with spin–orbit coupling": {"100 T nm": 1.4, "1000 T nm": 35.0}}, "in_r²SCAN_at_100_T_nm": {"field along x": {"current along x": 1.6, "current along y": 3.1, "current along z": 6.2}, "field along y": {"current along x": 0.95, "current along y": 0.8, "current along z": 2.3}, "field along z": {"current along x": 4.7, "current along y": 4.3, "current along z": 3.6}}}, "Fermi_surface": {"r²SCAN": {"rho_lambda_1e-16_ohm_m2": {"xx": 48.1, "xz": -4.72, "yy": 22.1, "zx": -4.72, "zz": 78.4, "mean": 38.0}, "mean_speed_1e5_m_s": 3.25, "ballistic_conductance_1e15_S_m2": {"(001)": 0.128, "(100)": 0.163, "(010)": 0.271, "(110)": 0.259, "(101)": 0.154, "(011)": 0.259, "(111)": 0.242}}, "PBEsol": {"rho_lambda_1e-16_ohm_m2": {"xx": 51.2, "xz": -4.85, "yy": 19.1, "zx": -4.85, "zz": 62.9, "mean": 34.1}, "mean_speed_1e5_m_s": 3.06, "ballistic_conductance_1e15_S_m2": {"(001)": 0.152, "(100)": 0.168, "(010)": 0.311, "(110)": 0.292, "(101)": 0.166, "(011)": 0.297, "(111)": 0.273}}, "LAK": {"rho_lambda_1e-16_ohm_m2": {"xx": 47.3, "xz": -4.74, "yy": 23.0, "zx": -4.74, "zz": 83.2, "mean": 39.1}, "mean_speed_1e5_m_s": 3.37, "ballistic_conductance_1e15_S_m2": {"(001)": 0.122, "(100)": 0.161, "(010)": 0.261, "(110)": 0.251, "(101)": 0.151, "(011)": 0.248, "(111)": 0.234}}, "HSE06": {"rho_lambda_1e-16_ohm_m2": {"xx": 49.1, "xz": -3.57, "yy": 24.9, "zx": -3.57, "zz": 95.4, "mean": 42.2}, "mean_speed_1e5_m_s": 3.77, "ballistic_conductance_1e15_S_m2": {"(001)": 0.11, "(100)": 0.151, "(010)": 0.242, "(110)": 0.233, "(101)": 0.14, "(011)": 0.23, "(111)": 0.216}}, "r²SCAN with spin–orbit coupling": {"rho_lambda_1e-16_ohm_m2": {"xx": 65.1, "xz": -10.7, "yy": 27.5, "zx": -10.7, "zz": 88.4, "mean": 47.2}, "mean_speed_1e5_m_s": 2.75, "ballistic_conductance_1e15_S_m2": {"(001)": 0.111, "(100)": 0.131, "(010)": 0.219, "(110)": 0.207, "(101)": 0.129, "(011)": 0.209, "(111)": 0.194}}}, "at_0_K": {"Hall_coefficient_1e-10_m3_C": {"r²SCAN": {"equal_mean_free_paths": {"xx": 5.25, "xz": -0.932, "yy": 7.34, "zx": -0.469, "zz": 4.39, "mean": 5.66}, "equal_relaxation_times": {"xx": 0.603, "xz": 0.298, "yy": 8.21, "zx": 0.026, "zz": 2.97, "mean": 3.93}}, "HSE06": {"equal_mean_free_paths": {"xx": 6.46, "xz": -3.24, "yy": 11.4, "zx": -1.66, "zz": 8.27, "mean": 8.73}, "equal_relaxation_times": {"xx": -0.876, "xz": -1.47, "yy": 9.75, "zx": -1.2, "zz": 2.64, "mean": 3.84}}, "r²SCAN with spin–orbit coupling": {"equal_mean_free_paths": {"xx": 14.8, "xz": -8.32, "yy": 17.4, "zx": -4.82, "zz": 7.24, "mean": 13.1}, "equal_relaxation_times": {"xx": -3.57, "xz": -5.05, "yy": 16.0, "zx": -4.41, "zz": -2.25, "mean": 3.38}}}, "largest_change_of_a_component_with_finer_meshes_and_sheets_in_r²SCAN": {"equal_mean_free_paths": {"1e-10_m3_C": 0.021, "percent_of_the_largest_component": 0.3}, "equal_relaxation_times": {"1e-10_m3_C": 0.032, "percent_of_the_largest_component": 0.4}}}, "copper_calculated_likewise": {"Hall_coefficient_at_295_K_1e-10_m3_C": {"with_the_phonons'_scattering": {"r²SCAN": -0.399, "PBEsol": -0.389, "RPBE": -0.477}, "equal_mean_free_paths": {"r²SCAN": -0.357, "PBEsol": -0.358, "LAK": -0.35, "HSE06": -0.375}, "equal_relaxation_times": {"r²SCAN": -0.452, "PBEsol": -0.453, "LAK": -0.444, "HSE06": -0.472}}, "transverse_magnetoresistance_at_100_T_nm_percent": {"r²SCAN": 0.027, "PBEsol": 0.027, "LAK": 0.027, "HSE06": 0.028}}, "structure_in_r²SCAN": {"conventional_cell": {"lengths_A": [6.6106, 3.4279, 9.2806], "angles_deg": [90.0, 104.5, 90.0]}, "primitive_vectors_A": [[6.6106, 0.0, 0.0], [0.0, 3.4279, 0.0], [-2.3243, 0.0, 8.9849]], "fractional_sites": [["Ta", 0.1139, 0.25, 0.1329], ["Ta", 0.8861, 0.75, 0.8671], ["Ta", 0.3246, 0.25, 0.501], ["Ta", 0.6754, 0.75, 0.499], ["Se", 0.5246, 0.25, 0.2953], ["Se", 0.4754, 0.75, 0.7047], ["Se", 0.7286, 0.25, 0.0124], ["Se", 0.2714, 0.75, 0.9876], ["Se", 0.9664, 0.25, 0.6583], ["Se", 0.0336, 0.75, 0.3417]]}, "notes_on_the_results": {"doubts": ["For a field along at least one axis, the Hall coefficient's sign depends on the scattering.", "In r²SCAN its bands' parts of the mean Hall coefficient for equal paths nearly cancel, so unequal scattering could change even its sign.", "In r²SCAN its ρλ differs 3.6-fold between directions, so a polycrystal's Hall coefficient can lie far from this mean."]}, "run_times": ["r²SCAN relaxation of the crystal, with a search for lower electronic states, in our DFT code (10 atoms): 743 s on 32 vCPUs (AMD EPYC 9755).", "r²SCAN Fermi sheets at 295 K, with their orbits in a magnetic field, in our DFT code (10 atoms): 251 s on 16 vCPUs (Intel Xeon).", "r²SCAN Fermi sheets at 0 K, with their orbits in a magnetic field, in our DFT code, 2 runs (10 atoms): 57 to 91 s each on 16 vCPUs (AMD EPYC, AMD EPYC 9755).", "PBEsol Fermi sheets at 295 K, with their orbits in a magnetic field, in our DFT code (10 atoms): 299 s on 16 vCPUs (Intel Xeon).", "LAK Fermi sheets at 295 K, with their orbits in a magnetic field, in our DFT code (10 atoms): 108 s on 16 vCPUs (AMD EPYC).", "HSE06 Fermi sheets at 295 K, with their orbits in a magnetic field, in our DFT code (10 atoms): 406 s on 16 vCPUs (Intel Xeon).", "HSE06 Fermi sheets at 0 K, with their orbits in a magnetic field, in our DFT code (10 atoms): 117 s on 16 vCPUs (AMD EPYC).", "r²SCAN with spin–orbit coupling Fermi sheets at 295 K, with their orbits in a magnetic field, in our DFT code (10 atoms): 230 s on 16 vCPUs (AMD EPYC).", "r²SCAN with spin–orbit coupling Fermi sheets at 0 K, with their orbits in a magnetic field, in our DFT code (10 atoms): 518 s on 16 vCPUs (Intel Xeon)."]}